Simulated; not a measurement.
{"formula": "Ca2ZnGa", "space_group": "Amm2", "property": "plasma frequency and Fermi velocity", "method": {"name": "r²SCAN", "program": "The DFT code and BoltzTraP2 26.3.1", "known_error": "In our tests on 28 metals, its plasma frequencies missed the measured ones by 13% in the median and were mostly too high, most of all in the magnets Fe and FeSn, at 1.7 and 2.6 times the measured."}, "notes": ["BoltzTraP2 interpolated the bands from 808 irreducible k-points. The sums over the Fermi surface are at 300 K, without spin–orbit coupling. The plasma frequency is Drude's, unscreened. All electrons are taken to have one mean free path λ, which isn't calculated. Correlations that make electrons heavier are left out."], "values": {"plasma_frequency_eV": 3.81, "rms_fermi_velocity_1e5_m_per_s": 4.96, "resistivity_times_mean_free_path_1e-16_ohm_m2": 18.4, "lowest_plasma_frequency_eV": 2.47, "highest_plasma_frequency_eV": 5.13, "resistivity_times_mean_free_path_along_best_axis_1e-16_ohm_m2": 11.4, "resistivity_times_mean_free_path_along_worst_axis_1e-16_ohm_m2": 35.8}, "structure": {"cell": {"a": 4.508, "b": 3.99, "c": 11.444}, "sites": [["Ca", "2a", 0, 0, 0], ["Ca", "2b", 0.5, 0, 0.2922], ["Zn", "2a", 0, 0, 0.7056], ["Ga", "2b", 0.5, 0, 0.5816]], "relaxed_in": "r²SCAN", "starting_structure": "a calculated one from the Open Quantum Materials Database"}, "ground_state": {"method": "r²SCAN", "program": "dft", "energy_above_hull_meV_per_atom": 23, "magnetic_order": "none"}, "notes_on_the_results": {"notes": ["The plasma frequency is 5.13 eV along b, 3.35 along a and 2.47 along c, with a root mean square of 3.81. On their own k-mesh, these sums have 0.58 states per eV and atom at the Fermi level.", "The resistivity times λ is 11.4 × 10⁻¹⁶ Ω m² along b, 20.9 along a and 35.8 along c, with a harmonic mean of 18.4."]}, "run_times": {"this_property": ["r²SCAN single point with band energies, 4 runs (4 atoms, 480 k-points): from 25 s (bands at 318 k-points) to 45 s (bands at 320 k-points) on 4 vCPUs (Intel Xeon), summing to 2.3 min.", "r²SCAN single point with band energies (4 atoms, 480 k-points, bands at 808 k-points): 8 s on 16 vCPUs (AMD EPYC).", "BoltzTraP2, band interpolation and Boltzmann transport, 3 runs (4 atoms, 4 bands): from 5 s (132 irreducible k-points) to 6 s (808 irreducible k-points) on 4 vCPUs (AMD EPYC), summing to 17 s.", "Together these used 13 vCPU-minutes."]}}